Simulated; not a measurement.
{"formula": "ZnGaAlO4", "space_group": "Imma", "property": "refractive index and optical absorption", "method": {"name": "r²SCAN by independent particles, moved to HSE06's gap, without excitons, local fields, phonons or spin–orbit coupling", "program": "dft", "known_error": "In our tests on 54 crystals with direct gaps over 1.2 eV, it missed the refractive index measured below the gap by 3% on average, while Abbe numbers were about a quarter too high, and absorption near the edge was often only half the measured."}, "notes": ["The remaining notes are on the crystal's structure and ground state.", "The gap in r²SCAN is typically 20 to 30% too narrow, by our tests."], "values": {"refractive_index_at_long_wavelengths": 1.81, "electronic_permittivity": 3.27, "refractive_index_at_589_nm": 1.83, "refractive_index_at_589_nm_by_polarisation": {"along a": 1.82, "along b": 1.84, "along c": 1.83}, "birefringence_at_long_wavelengths": 0.022, "birefringence_at_589_nm": 0.024, "abbe_number": 55, "onset_of_direct_absorption_at_1_per_μm_eV": 5.22, "onset_above_band_gap_eV": 0.11, "onset_of_direct_absorption_at_10_per_μm_eV": 5.88, "direct_absorption_at_589_nm_per_μm": 0, "efficiency_of_an_ideal_solar_cell_0.5_μm_thick_by_direct_absorption_percent": 0.0}, "structure": {"cell": {"a": 5.76, "b": 5.835, "c": 8.22}, "sites": [["Zn", "4e", 0, 0.25, 0.6266], ["Ga", "4a", 0, 0, 0], ["Al", "4c", 0.25, 0.25, 0.25], ["O", "8h", 0, 0.0309, 0.2414], ["O", "8i", 0.2298, 0.25, 0.0176]], "relaxed_in": "r²SCAN", "starting_structure": "a calculated one from the Alexandria database"}, "ground_state": {"method": "r²SCAN", "program": "dft", "energy_above_hull_meV_per_atom": 7, "magnetic_order": "none"}, "notes_on_the_results": {"notes": ["Every transition is moved up by 1.21 eV, which makes the least direct gap 5.19 eV, as in HSE06. The band gap in HSE06 is 5.11 eV, and without phonons nothing is absorbed between the two.", "The transition across r²SCAN's least direct gap, at Γ, is allowed: its Kane energy 2|p|²/m is 2.9 eV, as a mean over polarisations (8.6 along a, 0.00 along b and 0.00 along c). Another strong transition lies only 0.06 eV higher, and isn't counted.", "The polarisations' onsets lie close together: their spread, from where one reaches 1 per μm to where all do, is 0.06 eV.", "Up to 12 eV, the mean ε₂, smoothed, has a peak of 2.3 at 9.1 eV.", "The onsets share the error of HSE06's gap. In our tests on crystals other than halides to which it gave 4 to 6 eV, HSE06 missed 14 measured band gaps by 0.4 eV on average, nearly always too narrow, and 28 edges of absorption by as much, either way."]}, "run_times": {"this_property": ["HSE06 single point with band energies (14 atoms, 48 k-points, bands at 2 k-points): 20 s on 16 vCPUs (AMD EPYC).", "r²SCAN single point with independent-particle optics, 2 runs (14 atoms, 5×5×5 k-mesh): 7 s (1 k-point for the optics, 22 empty bands) and 76 s (35 empty bands) on 4 vCPUs (AMD EPYC).", "Together these used 11 vCPU-minutes."]}}